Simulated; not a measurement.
{"formula": "RhGeO4", "space_group": "I4_1md", "property": "magnetic ground state among collinear orders", "method": {"name": "r²SCAN", "program": "dft", "known_error": "On oxides and halides that come out as metals without a U in our tests, it told rightly whether a magnet has a net moment or is an antiferromagnet in 25 of 44, and gave moments to 32 of 38 that have no magnetic order. Its competing phases and elements may have used any of our builds. Put on one zero, their energies agreed within 0.13 meV per atom in nine of ten, but about one magnetic run in fifty ended in another state."}, "notes": ["The moments are spins alone, and a site's is that within a sphere whose radius is about 0.4 of its atom's shortest bond. That holds only a third to three quarters of a 4d or 5d ion's spin.", "A label such as O1 counts that element's sites, in the structure's order.", "Without a U, r²SCAN can turn an insulating oxide or halide with moments into a metal.", "r²SCAN can give a metal moments that are too large, or that the real one lacks, and can choose the wrong order."], "caution": "Some of these results are doubtful; see the notes after them.", "values": {"magnetic_order": "ferromagnetic", "kind_of_order_is_decided_in_this_method": true, "net_moment_μB_per_formula_unit": 1.0, "magnetisation_T": 0.2, "site_moments_μB": {"Rh": 0.47, "O1": 0.05, "O2": 0.15}, "spin_polarisation_at_fermi_level_percent": -75, "whole_band_gap_of_the_insulating_spin_eV": 1.95, "list_of_orders": [{"order": "parallel spins", "energy_meV_per_magnetic_atom": 0}, {"order": "spins opposed in 1/4 of the Rh–Rh pairs at 3.48 Å, half at 5.36 Å and 1/4 at 5.49 Å", "energy_meV_per_magnetic_atom": 6.5}, {"order": "spins opposed in 1/4 of the Rh–Rh pairs at 3.48 Å, half at 5.36 Å and 3/4 at 5.49 Å", "energy_meV_per_magnetic_atom": 8.1}, {"order": "spins opposed in half of the Rh–Rh pairs at 3.48 Å, all at 5.36 Å and half at 5.49 Å (0.4 μB on Rh)", "energy_meV_per_magnetic_atom": 13.7}, {"order": "spins opposed in all of the Rh–Rh pairs at 3.48 Å, none at 5.36 Å and all at 5.49 Å (0.3 μB on Rh)", "energy_meV_per_magnetic_atom": 34}]}, "structure": {"cell": {"a": 6.287, "c": 5.997}, "sites": [["Rh", "4a", 0, 0, 0], ["Ge", "4a", 0, 0, 0.4975], ["O", "8b", 0, 0.3038, 0.513], ["O", "8b", 0, 0.3075, 0.9923]], "relaxed_in": "r²SCAN", "starting_structure": "a calculated one from the Alexandria database"}, "ground_state": {"method": "r²SCAN", "program": "dft", "energy_above_hull_meV_per_atom": 23}, "notes_on_the_results": {"notes": ["By their coarse meshes of k-points, the list's energies can be several meV off.", "The polarisation is averaged over about 0.1 eV, and is negative since it favours the minority spin.", "This is the lowest state found from eight collinear starts. The list's distances and energies, per Rh, are from rougher runs with fewer k-points, on the structure relaxed from parallel spins. With the two compared states relaxed and with the full k-points, the best other state of short period (spins opposed in 1/4 of the pairs at 3.48 Å, half at 5.36 Å and 3/4 at 5.49 Å) lies 7.3 meV per Rh higher. An order that turns over less often, as with two layers up and two down, or unevenly, as with one spin in four, lies closer to parallel spins, at +6.0 meV per Rh with the full k-points, but isn't counted as the best other state. The list leaves out further states, from +17.4 up.", "It is a half-metal, with its gap in the majority spin. The polarisation's average reaches an edge of that gap, so the polarisation isn't a half-metal's 100% in the other spin, and the crystal may only be near one.", "The ground state leaves out spin–orbit coupling, which is strong on Rh, and can change or remove the moments, and with them the order and any gap."]}}